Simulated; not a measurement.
{"formula": "Sr2Au6Ga3", "space_group": "R-3c", "property": "relaxed structure and formation energy", "method": {"name": "r²SCAN", "program": "dft", "known_error": "On alloys and other crystals with few anions or none in our tests, it missed measured formation enthalpies by 0.05 eV per atom and volumes by 1.5% on average. Its competing phases and elements may have used one too. Put on one zero, their energies agreed within 0.13 meV per atom in nine of ten, but about one magnetic run in fifty ended in another state."}, "notes": ["A learned potential took the relaxation's first steps, and DFT finished it. No distortion of lower symmetry was looked for, except any that an order of spins or orbitals brings, so the crystal may be unstable against one.", "The values with spin–orbit coupling rest on a further run, with no atom moved. All the others leave it out.", "The hull is built from a list of measured and predicted phases of these elements, in the same method. Most of those were relaxed by a learned potential and then loosely by DFT, which in a few left the potential's cell as it was.", "In our tests the cohesive energies of 22 transition metals missed by 0.4 eV per atom on average, and a compound carries its elements' errors in proportion.", "The states at the Fermi level are averaged over about 0.1 eV.", "Our list of phases has no other structure of this formula, so none was compared."], "values": {"formation_energy_eV_per_atom": -0.605, "energy_above_hull_meV_per_atom": 0, "cohesive_energy_eV_per_atom": 3.57, "band_gap_eV": 0.0, "states_at_fermi_level_per_eV_per_atom": 0.28, "unenhanced_sommerfeld_coefficient_mJ_per_K2_per_mol_of_atoms": 0.66, "density_g_per_cm3": 11.42, "volume_Å3_per_atom": 20.69, "magnetic_order": "none", "formation_energy_with_spin_orbit_eV_per_atom": -0.613, "band_gap_with_spin_orbit_eV": 0.0, "states_at_fermi_level_with_spin_orbit_per_eV_per_atom": 0.29, "dimensions_of_bonding": 3, "is_polar": false, "nearest_neighbours_Å": {"Au–Ga": 2.6, "Sr–Au": 3.26}, "neighbours": {"Sr": "12 Au at 3.26 to 3.63 Å, 6 Ga (3 at 3.56 and 3 at 3.90 Å) and 1 Sr at 3.93 Å", "Au": "3 Ga (1 at 2.60, 1 at 2.64 and 1 at 2.81 Å), 4 Au (2 at 2.89, 1 at 3.00 and 1 at 3.03 Å) and 4 Sr at 3.26 to 3.63 Å", "Ga": "6 Au (2 at 2.60, 2 at 2.64 and 2 at 2.81 Å), 2 Ga at 2.85 Å and 2 Sr at 3.56 Å"}, "lowest_mixture_of_other_formulas": [{"formula": "Sr2Au5Ga3", "space_group": "Ibam", "share_of_atoms": 0.455, "formation_energy_eV_per_atom": -0.625, "structure_is_from": "Alexandria"}, {"formula": "SrAu3Ga2", "space_group": "Pnma", "share_of_atoms": 0.409, "formation_energy_eV_per_atom": -0.56, "structure_is_by_analogy": true}, {"formula": "SrAu5", "space_group": "P6/mmm", "share_of_atoms": 0.136, "formation_energy_eV_per_atom": -0.482, "structure_is_from": "the Materials Project"}], "energy_above_that_mixture_meV_per_atom": -26}, "structure": {"cell": {"a": 8.469, "c": 21.989}, "sites": [["Sr", "12c", 0, 0, 0.0893], ["Au", "36f", 0.0172, 0.3732, 0.3482], ["Ga", "18e", 0.1941, 0, 0.25]], "relaxed_in": "r²SCAN", "before_relaxation": {"source": "a calculated one from the Materials Project", "space_group": "R-3c", "cell": {"a": 8.563, "c": 22.359}, "sites": [["Sr", "12c", 0, 0, 0.0897], ["Au", "36f", 0.017, 0.3735, 0.3486], ["Ga", "18e", 0.1966, 0, 0.25]]}}, "notes_on_the_results": {"notes": ["The formation energy is relative to fcc Sr (ferromagnetic in r²SCAN, unlike the real metal; the moments lower it by about 8 meV per atom), fcc Au and α-Ga.", "The relaxed crystal is itself among the listed phases, one from the Materials Project, and the Materials Project or the COD lists a sample in its space group.", "No lower state came from starting with parallel spins."]}, "run_times": {"relaxation_and_ground_state": ["The learned potential PET-MAD, first guess at the structure, which DFT may not use (22 atoms): 9 s on 4 vCPUs (Intel Xeon).", "r²SCAN single point, 5 runs (22 atoms): from 15 s (108 k-points, light settings) to 53 s (108 k-points, spin-polarised, light settings) on 4 vCPUs, summing to 2.7 min.", "r²SCAN relaxation (22 atoms, 108 k-points, 7 steps): 4 s on one H100 GPU.", "r²SCAN single point with band energies (22 atoms, 100 k-points, bands at 65 k-points): 18 s on 16 vCPUs (AMD EPYC).", "r²SCAN single point with density of states (22 atoms, 50 k-points, 400-point k-mesh for the density of states): 74 s on 4 vCPUs (Intel Xeon Platinum 8259CL).", "r²SCAN+SOC single point with density of states (22 atoms, 50 k-points, 400-point k-mesh for the density of states): 52 s on 16 vCPUs (AMD EPYC).", "Together these used 35 vCPU-minutes and 4 s of an H100."]}}